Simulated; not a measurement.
{"formula": "Nb3Mn8Al", "space_group": "Cm", "property": "magnetic ground state among collinear orders", "method": {"name": "r²SCAN", "program": "dft", "known_error": "On metals of V to Ni other than oxides and halides in our tests, it told rightly whether a magnet has a net moment or is an antiferromagnet in 82 of 96, made strong magnets' net moments 14% too large on average, and gave moments to 13 of 22 that have no magnetic order. Its competing phases and elements may have used any of our builds. Put on one zero, their energies agreed within 0.13 meV per atom in nine of ten, but about one magnetic run in fifty ended in another state."}, "notes": ["The moments are spins alone, and a site's is that within a sphere whose radius is about 0.4 of its atom's shortest bond.", "A label such as Nb2 counts that element's sites, in the structure's order.", "Plain r²SCAN's moments in the antiferromagnetic metals that we tested were about right where the measured ones are large, but 1 to 2 μB too high where those are about 2 μB or less. Plain r²SCAN also gives moments, small or large, to many metals that have no magnetic order."], "caution": "Some of these results are doubtful; see the notes after them.", "structure": {"cell": {"a": 8.536, "b": 5.054, "c": 7.943, "beta": 90.34}, "sites": [["Nb", "2a", 0, 0, 0], ["Nb", "2a", 0.0053, 0, 0.6434], ["Nb", "2a", 0.3178, 0, 0.1456], ["Mn", "2a", 0.49, 0, 0.8186], ["Mn", "2a", 0.6586, 0, 0.0706], ["Mn", "2a", 0.6674, 0, 0.5713], ["Mn", "2a", 0.838, 0, 0.3174], ["Mn", "4b", 0.0759, 0.246, 0.328], ["Mn", "4b", 0.2514, 0.2466, 0.8222], ["Al", "2a", 0.3271, 0, 0.5093]], "relaxed_in": "r²SCAN", "starting_structure": "a calculated one from the Materials Project"}, "values": {"magnetic_order": "antiferromagnetic", "kind_of_order_is_decided_in_this_method": true, "net_moment_μB_per_formula_unit": 0.0, "site_moments_μB": {"Nb2": [0.2, -0.2], "Nb1": [0.11, -0.11], "Nb3": [0.27, -0.27], "Mn2": [2.82, -2.82], "Mn3": [2.79, -2.79], "Mn6": [2.79, -2.79], "Mn1": [2.84, -2.84], "Mn5": [2.82, -2.82], "Mn4": [2.88, -2.88]}, "list_of_orders": [{"order": "spins opposed in 2/3 of the Mn–Mn pairs at 2.38 Å, all at 2.46 Å, none at 2.53 Å, none at 2.56 Å, 1/4 at 4.23 Å and 3/4 at 4.28 Å", "energy_meV_per_magnetic_atom": -126}, {"order": "the ground state's order (spins opposed in 2/3 of the Mn–Mn pairs at 2.38 Å, all at 2.46 Å, half at 2.53 Å, none at 2.56 Å, 1/4 at 4.23 Å and 5/12 at 4.28 Å)", "energy_meV_per_magnetic_atom": -119}, {"order": "spins opposed in 2/3 of the Mn–Mn pairs at 2.38 Å, 4/9 at 2.46 Å, 2/3 at 2.53 Å, 2/3 at 2.56 Å, 5/12 at 4.23 Å and 7/12 at 4.28 Å", "energy_meV_per_magnetic_atom": -45}, {"order": "spins opposed in none of the Mn–Mn pairs at 2.38 Å, all at 2.46 Å, half at 2.53 Å, none at 2.56 Å, 3/4 at 4.23 Å and 1/4 at 4.28 Å", "energy_meV_per_magnetic_atom": -36}, {"order": "spins opposed in none of the Mn–Mn pairs at 2.38 Å, 2/3 at 2.46 Å, none at 2.53 Å, none at 2.56 Å, half at 4.23 Å and none at 4.28 Å (1.6 to 2.8 μB on Mn)", "energy_meV_per_magnetic_atom": 0}]}, "ground_state": {"method": "r²SCAN", "program": "dft", "energy_above_hull_meV_per_atom": 28}, "notes_on_the_results": {"notes": ["By their coarse meshes of k-points, the list's energies can be several meV off.", "The crystal's relaxation began in space group P3m1 with 12 atoms in the primitive cell, and didn't keep that symmetry.", "Spins are opposed in all of the Mn4–Mn5 pairs at 2.38 Å and in all of the Mn1–Mn6 pairs at 2.39 Å.", "This is the lowest state found from 67 collinear starts. The list's distances and energies, per Mn, are from rougher runs with fewer k-points, on one structure close to the final one. With the two compared states relaxed and with the full k-points, this state lies 121 meV per Mn below the state that parallel spins led to. The order that is lowest in the list ends 6.7 meV per Mn above this one. Some spins of a parallel start turned over by themselves, so there is no relaxed parallel state to compare with. The list leaves out further states, from −33 up.", "By our own fit to the orders' energies, the couplings compete. So a non-collinear order, which this search leaves out, may be lower."]}}